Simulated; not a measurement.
{"material": "amorphous B₂Ca₂O₅ on GaN", "family": "amorphous insulators on GaN and silicon carbide", "design": {"channel": "GaN", "host": "Ca", "guest": "B", "share": 0.5, "nitrogen": 0}, "what": "one cell of amorphous B₂Ca₂O₅", "formula": "Ca28B28O70", "method": "Quenched from the melt with the learned potential PET-MAD, which also gave the vibrations, and relaxed with its cell in r²SCAN (our DFT code). The gap with vibrations is from one snapshot, so its difference from the gap at rest is noisy. A gap is at Γ. It passes over one filled level for every 20 anions, and up to as many empty ones that are spread over fewer than ten atoms. The optical permittivity is from r²SCAN in VASP.", "check_against_measurements": {"summary": "Barriers for holes were compared with 18 photoemission values from three groups, mostly of simple oxides on GaN. A change of insulator within one group's values was 0.63 eV off, against 1.03 eV for predicting no change, but among the metal oxides alone it was hardly better than predicting no change. Barriers for electrons failed the same check (1.6 eV off, no better than no change), and oxynitrides, the interface's own dipole and the other properties are unchecked.", "properties": {"barrier for holes": {"bar": "missed, with an error in a change of 0.63 eV, where 0.5 was allowed and predicting no change gives 1.03", "least_change_taken_as_resolved": "0.65 eV"}}, "failed": {"barrier for electrons": "an error in a change of 1.63 eV, against a bar of 0.50 and 1.60 for predicting no change"}}, "known_limit": "Against 12 measured cases on GaN and SiC, ten of this method's conduction edges were within about 0.8 eV, as often high as low. MgO's was about 3 eV too low, and that of an oxide of Al and Ti 1.5 eV too high. So a change in the barrier for electrons between insulators was no better than predicting none.", "caveats": ["By our own rule, a cell is partly crystallised if its cations' strongest Bragg peak is over half a perfect crystal's. Glassy ones have 0.15 to 0.4 of it, and some lie between.", "The hybrid's gaps of these glasses can miss those of real films by about 2 eV either way. Silica's is 9.9 eV against a measured 8.9 (Afanas'ev and Stesmans, 2000), and MgO's barriers on GaN are 2.3 eV for holes and 0.1 for electrons, against a measured 1.2 and 2.8 (Supardan and colleagues, 2019)."], "quench_ps": 14.1, "partly_crystallised": false, "density_g_cm3": 2.26, "optical_permittivity_zz": 2.433, "gap_ev": {"r2scan": 4.19, "hse06": 5.177, "dielectric_dependent_pbe0": 7.36, "dielectric_dependent_pbe0_with_vibrations": 6.987}, "cations": {"B": {"anions_around": 2.893, "median_bond_angstrom": 1.366}, "Ca": {"anions_around": 6.25, "median_bond_angstrom": 2.381}}, "largest_force_left_ev_angstrom": 0.194, "structure_from_learned_potential": {"lattice_angstrom": [[12.668, 0.0, 0.0], [0.0, 12.668, 0.0], [0.0, 0.0, 12.668]], "sites_fractional": [["B", 0.2529, 0.8322, 0.0537], ["Ca", 0.8572, 0.3163, 0.9533], ["O", 0.5526, 0.9498, 0.6019], ["O", 0.665, 0.5381, 0.0872], ["Ca", 0.2237, 0.4548, 0.256], ["B", 0.4929, 0.4528, 0.226], ["O", 0.4686, 0.9264, 0.2439], ["B", 0.7206, 0.3231, 0.7656], ["Ca", 0.0584, 0.1086, 0.3086], ["O", 0.5158, 0.977, 0.42], ["O", 0.7066, 0.731, 0.7274], ["O", 0.1535, 0.2351, 0.9035], ["Ca", 0.3437, 0.9313, 0.4024], ["O", 0.0898, 0.5721, 0.3232], ["B", 0.7371, 0.2388, 0.1432], ["O", 0.6715, 0.8517, 0.9559], ["B", 0.9502, 0.5536, 0.9233], ["O", 0.2519, 0.4396, 0.0799], ["B", 0.3581, 0.4291, 0.0842], ["Ca", 0.9878, 0.5717, 0.1631], ["O", 0.6963, 0.2265, 0.7213], ["O", 0.2098, 0.6708, 0.4311], ["Ca", 0.1639, 0.7611, 0.5824], ["O", 0.8046, 0.9228, 0.1623], ["O", 0.6939, 0.948, 0.476], ["O", 0.5149, 0.56, 0.2031], ["O", 0.8744, 0.6291, 0.9025], ["Ca", 0.8789, 0.9741, 0.5504], ["B", 0.7377, 0.877, 0.4004], ["Ca", 0.7639, 0.2669, 0.5665], ["O", 0.8923, 0.7143, 0.115], ["Ca", 0.104, 0.2593, 0.5225], ["O", 0.0352, 0.5756, 0.9866], ["O", 0.6878, 0.0208, 0.8688], ["O", 0.2831, 0.1028, 0.972], ["B", 0.165, 0.0043, 0.4763], ["B", 0.5274, 0.212, 0.5946], ["O", 0.6091, 0.0471, 0.2715], ["O", 0.9418, 0.0692, 0.6895], ["B", 0.8881, 0.2409, 0.4084], ["O", 0.0634, 0.4352, 0.5365], ["O", 0.3906, 0.1693, 0.3341], ["B", 0.0519, 0.3085, 0.1562], ["Ca", 0.7424, 0.4242, 0.2572], ["B", 0.9723, 0.8221, 0.7166], ["O", 0.1569, 0.8145, 0.0435], ["O", 0.0512, 0.6216, 0.5031], ["B", 0.5972, 0.6005, 0.1399], ["O", 0.7511, 0.333, 0.0962], ["B", 0.0247, 0.532, 0.5657], ["O", 0.9586, 0.5439, 0.6467], ["Ca", 0.8341, 0.733, 0.2775], ["O", 0.8478, 0.1426, 0.4341], ["O", 0.0216, 0.8566, 0.6271], ["O", 0.7295, 0.1459, 0.0792], ["O", 0.8909, 0.7464, 0.7043], ["Ca", 0.573, 0.1624, 0.8255], ["O", 0.6006, 0.7083, 0.1356], ["B", 0.7914, 0.7938, 0.7093], ["O", 0.5815, 0.2294, 0.5114], ["B", 0.5336, 0.9824, 0.3093], ["O", 0.1902, 0.011, 0.3706], ["O", 0.7285, 0.2281, 0.2477], ["O", 0.8257, 0.3318, 0.4109], ["B", 0.0656, 0.1773, 0.8428], ["B", 0.6618, 0.956, 0.9504], ["O", 0.7797, 0.3952, 0.7089], ["Ca", 0.1256, 0.4123, 0.9621], ["B", 0.2917, 0.6829, 0.3548], ["O", 0.1205, 0.0718, 0.87], ["O", 0.4615, 0.9944, 0.8495], ["Ca", 0.5671, 0.2186, 0.3291], ["O", 0.5646, 0.3912, 0.2727], ["O", 0.4725, 0.1965, 0.6751], ["O", 0.3951, 0.4152, 0.1956], ["O", 0.3584, 0.764, 0.3721], ["O", 0.9934, 0.2545, 0.3856], ["O", 0.3001, 0.6192, 0.271], ["O", 0.6088, 0.0082, 0.0376], ["O", 0.1511, 0.4603, 0.7823], ["O", 0.1986, 0.6383, 0.7075], ["O", 0.8581, 0.5507, 0.2851], ["Ca", 0.4189, 0.0272, 0.0443], ["B", 0.3146, 0.226, 0.3634], ["O", 0.0557, 0.4008, 0.2134], ["Ca", 0.9696, 0.439, 0.3711], ["Ca", 0.615, 0.8876, 0.7513], ["Ca", 0.9833, 0.3863, 0.7183], ["O", 0.2896, 0.9518, 0.7589], ["O", 0.3509, 0.8495, 0.0686], ["O", 0.7875, 0.9016, 0.6996], ["Ca", 0.0283, 0.1231, 0.0455], ["Ca", 0.4305, 0.7329, 0.2121], ["O", 0.5523, 0.1838, 0.0156], ["O", 0.9252, 0.9607, 0.0172], ["O", 0.6793, 0.8198, 0.3326], ["O", 0.9402, 0.4538, 0.8784], ["O", 0.9613, 0.1836, 0.881], ["Ca", 0.8743, 0.0028, 0.8426], ["O", 0.8457, 0.8813, 0.3968], ["Ca", 0.5952, 0.3832, 0.0099], ["Ca", 0.1206, 0.9944, 0.6977], ["B", 0.1159, 0.6171, 0.4132], ["B", 0.89, 0.9715, 0.1196], ["O", 0.4304, 0.4285, 0.0093], ["O", 0.2147, 0.9283, 0.5373], ["Ca", 0.7884, 0.0573, 0.2871], ["O", 0.996, 0.3092, 0.062], ["B", 0.9764, 0.1682, 0.6766], ["O", 0.0962, 0.0758, 0.5209], ["B", 0.3733, 0.9762, 0.8036], ["B", 0.1746, 0.5502, 0.7456], ["Ca", 0.6395, 0.8788, 0.1631], ["B", 0.2014, 0.1347, 0.9173], ["O", 0.0731, 0.2003, 0.7285], ["O", 0.9371, 0.245, 0.6149], ["O", 0.2417, 0.2862, 0.3956], ["O", 0.6884, 0.3389, 0.8684], ["O", 0.9956, 0.8619, 0.8128], ["B", 0.5865, 0.9573, 0.5046], ["O", 0.943, 0.0452, 0.1852], ["Ca", 0.992, 0.7771, 0.9797], ["O", 0.1047, 0.2176, 0.1817], ["Ca", 0.8152, 0.5791, 0.7403], ["B", 0.6301, 0.1187, 0.0444], ["Ca", 0.7504, 0.6919, 0.0143]]}, "structure_after_r2scan": {"lattice_angstrom": [[11.828, 0.835, -0.482], [0.835, 12.013, 0.653], [-0.482, 0.653, 13.282]], "sites_fractional": [["B", 0.2244, 0.8234, 0.0853], ["Ca", 0.8489, 0.3458, 0.9029], ["O", 0.5346, 0.9079, 0.5599], ["O", 0.6684, 0.5273, 0.101], ["Ca", 0.1963, 0.5692, 0.1714], ["B", 0.4838, 0.4714, 0.2312], ["O", 0.5136, 0.9414, 0.2036], ["B", 0.6582, 0.3478, 0.7639], ["Ca", 0.0936, 0.1218, 0.298], ["O", 0.5326, 0.9065, 0.383], ["O", 0.6739, 0.7481, 0.7719], ["O", 0.1445, 0.2532, 0.8285], ["Ca", 0.362, 0.9505, 0.4627], ["O", 0.0846, 0.593, 0.3048], ["B", 0.77, 0.2351, 0.1403], ["O", 0.7385, 0.8718, 0.9509], ["B", 0.9245, 0.5476, 0.8985], ["O", 0.2552, 0.5191, 0.0247], ["B", 0.3677, 0.4995, 0.0546], ["Ca", 0.8803, 0.505, 0.1007], ["O", 0.5863, 0.2962, 0.7], ["O", 0.183, 0.7109, 0.4049], ["Ca", 0.1122, 0.766, 0.5508], ["O", 0.8814, 0.8896, 0.1782], ["O", 0.7116, 0.8613, 0.4872], ["O", 0.537, 0.5727, 0.2235], ["O", 0.8106, 0.5427, 0.9146], ["Ca", 0.8597, 0.9715, 0.5652], ["B", 0.7815, 0.8365, 0.4055], ["Ca", 0.7657, 0.2779, 0.5952], ["O", 0.8326, 0.6925, 0.0973], ["Ca", 0.0895, 0.224, 0.5162], ["O", 0.997, 0.5935, 0.9586], ["O", 0.6661, 0.0565, 0.8666], ["O", 0.3372, 0.1733, 0.9163], ["B", 0.1509, 0.9989, 0.533], ["B", 0.5589, 0.203, 0.6422], ["O", 0.6324, 0.0445, 0.3021], ["O", 0.8629, 0.1083, 0.6837], ["B", 0.8561, 0.2255, 0.4113], ["O", 0.0623, 0.4234, 0.5145], ["O", 0.4005, 0.1572, 0.3861], ["B", 0.0818, 0.3325, 0.1198], ["Ca", 0.7197, 0.4319, 0.2871], ["B", 0.9595, 0.803, 0.759], ["O", 0.1436, 0.7658, 0.082], ["O", 0.0386, 0.6235, 0.472], ["B", 0.594, 0.6068, 0.1365], ["O", 0.8023, 0.3096, 0.0685], ["B", 0.0057, 0.5264, 0.5279], ["O", 0.9329, 0.5434, 0.6], ["Ca", 0.896, 0.6904, 0.2647], ["O", 0.8215, 0.1223, 0.4344], ["O", 0.0017, 0.8196, 0.6677], ["O", 0.7444, 0.1292, 0.1079], ["O", 0.8741, 0.732, 0.7709], ["Ca", 0.511, 0.202, 0.8483], ["O", 0.576, 0.7188, 0.1044], ["B", 0.7651, 0.8005, 0.7537], ["O", 0.6053, 0.1979, 0.5536], ["B", 0.5619, 0.9676, 0.293], ["O", 0.1876, 0.0642, 0.4536], ["O", 0.752, 0.2496, 0.2363], ["O", 0.7836, 0.3194, 0.4307], ["B", 0.0659, 0.1581, 0.8462], ["B", 0.6786, 0.9753, 0.9458], ["O", 0.7446, 0.398, 0.725], ["Ca", 0.1395, 0.449, 0.9266], ["B", 0.2652, 0.7427, 0.3367], ["O", 0.1593, 0.0928, 0.9234], ["O", 0.4657, 0.932, 0.8969], ["Ca", 0.6057, 0.2065, 0.3795], ["O", 0.5325, 0.3848, 0.2963], ["O", 0.4963, 0.1334, 0.6913], ["O", 0.3876, 0.4728, 0.1655], ["O", 0.3107, 0.8366, 0.3514], ["O", 0.9646, 0.2347, 0.3788], ["O", 0.2967, 0.6765, 0.2651], ["O", 0.631, 0.0055, 0.0378], ["O", 0.2089, 0.4741, 0.7626], ["O", 0.2422, 0.6515, 0.6605], ["O", 0.8686, 0.5122, 0.2696], ["Ca", 0.4259, 0.0278, 0.0482], ["B", 0.308, 0.2227, 0.3846], ["O", 0.0773, 0.4278, 0.1685], ["Ca", 0.0292, 0.4144, 0.3314], ["Ca", 0.5755, 0.9479, 0.7225], ["Ca", 0.049, 0.3956, 0.7001], ["O", 0.2952, 0.8456, 0.8366], ["O", 0.3079, 0.8786, 0.0907], ["O", 0.7656, 0.9099, 0.7171], ["Ca", 0.0299, 0.1419, 0.0457], ["Ca", 0.4452, 0.7728, 0.2339], ["O", 0.5511, 0.196, 0.033], ["O", 0.9507, 0.9773, 0.0284], ["O", 0.7404, 0.791, 0.3236], ["O", 0.9622, 0.4816, 0.8226], ["O", 0.9578, 0.1865, 0.8796], ["Ca", 0.8635, 0.0189, 0.8467], ["O", 0.8859, 0.8708, 0.4181], ["Ca", 0.6036, 0.382, 0.0201], ["Ca", 0.1356, 0.9209, 0.7378], ["B", 0.1069, 0.6357, 0.3904], ["B", 0.9383, 0.9676, 0.1307], ["O", 0.4539, 0.5018, 0.9974], ["O", 0.2217, 0.9044, 0.5783], ["Ca", 0.8231, 0.0319, 0.2895], ["O", 0.0302, 0.341, 0.0212], ["B", 0.9621, 0.1517, 0.6886], ["O", 0.0497, 0.0338, 0.5699], ["B", 0.3796, 0.8866, 0.8695], ["B", 0.2296, 0.5636, 0.7137], ["Ca", 0.7045, 0.8413, 0.1427], ["B", 0.2271, 0.1751, 0.8915], ["O", 0.0566, 0.0982, 0.757], ["O", 0.97, 0.2541, 0.6386], ["O", 0.2114, 0.2822, 0.3852], ["O", 0.6443, 0.3365, 0.8645], ["O", 0.9933, 0.8566, 0.8384], ["B", 0.5945, 0.8917, 0.4801], ["O", 0.9827, 0.0439, 0.1914], ["Ca", 0.9526, 0.782, 0.005], ["O", 0.1284, 0.2271, 0.1651], ["Ca", 0.801, 0.5755, 0.7158], ["B", 0.6412, 0.1172, 0.0608], ["Ca", 0.6905, 0.6899, 0.9618]]}, "run_times": ["r²SCAN and HSE06 on the channel's crystal in our DFT code (4 atoms): 11 s on 16 vCPUs (Intel Xeon).", "melt, quench and vibrations of the glass with PET-MAD, 6 runs (126 atoms): 2,785 to 2,914 s each on 4 vCPUs (AMD EPYC).", "r²SCAN relaxation of the glass in our DFT code, 6 runs (126 atoms): 351 to 1,269 s each on 16 vCPUs (AMD EPYC).", "levels of the glass in our DFT code, once with HSE06 and twice with dielectric-dependent PBE0, 6 runs (126 atoms): 346 to 601 s each on 16 vCPUs (AMD EPYC, Intel Xeon).", "melt and quench of the insulator on the channel with PET-MAD, 10 runs (303 atoms): 808 to 1,700 s each on 16 vCPUs (AMD EPYC, Intel Xeon).", "r²SCAN relaxation of the stack in our DFT code, 10 runs (393 atoms): 502 to 1,156 s each on 16 vCPUs (AMD EPYC, Intel Xeon)."]}